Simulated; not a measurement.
{"formula": "La2Cu3AgAs4", "space_group": "P-4m2", "property": "relaxed structure and formation energy", "method": {"name": "r²SCAN", "program": "dft", "known_error": "On compounds other than oxides and halides in our tests, it missed measured formation enthalpies by 0.06 eV per atom and volumes by 1.6% on average. Its competing phases and elements may have used any of our builds. Put on one zero, their energies agreed within 0.13 meV per atom in nine of ten, but about one magnetic run in fifty ended in another state."}, "notes": ["A learned potential took the relaxation's first steps, and DFT finished it. No distortion of lower symmetry was looked for, except any that an order of spins or orbitals brings, so the crystal may be unstable against one.", "The hull is built from a list of measured and predicted phases of these elements, in the same method. Most of those were relaxed by a learned potential and then loosely by DFT, which in a few left the potential's cell as it was.", "In our tests the cohesive energies of 22 transition metals missed by 0.4 eV per atom on average, and a compound carries its elements' errors in proportion.", "The states at the Fermi level are averaged over about 0.1 eV.", "A label such as Cu1 counts that element's sites, in the structure's order.", "The formation energy is relative to double hcp La, fcc Cu, fcc Ag and black As (not its usual form).", "Our list of phases has no other structure of this formula, so none was compared."], "structure": {"cell": {"a": 4.419, "c": 9.885}, "sites": [["La", "2g", 0, 0.5, 0.2617], ["Cu", "1a", 0, 0, 0], ["Cu", "2g", 0, 0.5, 0.6131], ["Ag", "1b", 0.5, 0.5, 0], ["As", "1c", 0.5, 0.5, 0.5], ["As", "1d", 0, 0, 0.5], ["As", "2g", 0, 0.5, 0.8541]], "relaxed_in": "r²SCAN", "before_relaxation": {"source": "a calculated one from the Alexandria database", "space_group": "P-4m2", "cell": {"a": 4.436, "c": 9.97}, "sites": [["La", "2g", 0, 0.5, 0.2622], ["Cu", "1a", 0, 0, 0], ["Cu", "2g", 0, 0.5, 0.6144], ["Ag", "1b", 0.5, 0.5, 0], ["As", "1c", 0.5, 0.5, 0.5], ["As", "1d", 0, 0, 0.5], ["As", "2g", 0, 0.5, 0.854]]}}, "values": {"formation_energy_eV_per_atom": -0.721, "energy_above_hull_meV_per_atom": 78, "cohesive_energy_eV_per_atom": 4.11, "band_gap_eV": 0.0, "states_at_fermi_level_per_eV_per_atom": 0.13, "unenhanced_sommerfeld_coefficient_mJ_per_K2_per_mol_of_atoms": 0.32, "density_g_per_cm3": 7.54, "volume_Å3_per_atom": 19.3, "magnetic_order": "none", "dimensions_of_bonding": 3, "is_polar": false, "nearest_neighbours_Å": {"Cu–As": 2.38, "Ag–As": 2.64, "La–As": 3.23}, "neighbours": {"La": "8 As (4 at 3.23 and 4 at 3.33 Å), 7 Cu (4 at 3.36, 2 at 3.40 and 1 at 3.47 Å) and 2 Ag at 3.40 Å [1 more As at 4.03 Å]", "Cu1": "4 As at 2.64 Å, 4 Ag at 3.12 Å and 4 La at 3.40 Å [CuAs₄ tetrahedron, angles 107 to 114°]", "Cu2": "5 As (1 at 2.38 and 4 at 2.48 Å) and 5 La (4 at 3.36 and 1 at 3.47 Å) [distorted CuAs₅ square pyramid]", "Ag": "4 As at 2.64 Å, 4 Cu at 3.12 Å and 4 La at 3.40 Å [AgAs₄ tetrahedron, angles 107 to 114°]", "As1 and As2": "4 Cu at 2.48 Å and 4 La at 3.23 Å", "As3": "3 Cu (1 at 2.38 and 2 at 2.64 Å), 2 Ag at 2.64 Å and 4 La at 3.33 Å"}, "shortest_distances_of_other_pairs_Å": {"Cu–Cu": 3.84}, "lowest_mixture_of_other_formulas": [{"formula": "LaCu2As2", "space_group": "Pnma", "share_of_atoms": 0.5, "formation_energy_eV_per_atom": -0.802, "structure_is_by_analogy": true}, {"formula": "LaCuAs2", "space_group": "Fmm2", "share_of_atoms": 0.4, "formation_energy_eV_per_atom": -0.994, "structure_is_by_analogy": true}, {"formula": "Ag", "share_of_atoms": 0.1}], "energy_above_that_mixture_meV_per_atom": 78}, "notes_on_the_results": {"notes": ["Through its 8 As, La shares faces with 4 La and 5 Cu, edges with 4 La, 2 Cu and 2 Ag, and corners with 4 La, 8 Cu and 4 Ag. Through its 4 As, Cu1 shares edges with 4 La and 4 Ag, and corners with 8 La and 8 Cu (Cu–As–Cu 114 to 123°). Through its 5 As, Cu2 shares faces with 5 La, edges with 4 Cu, and corners with 4 La, 6 Cu (Cu–As–Cu 123 to 126°) and 2 Ag. Through its 4 As, Ag shares edges with 4 La and 4 Cu, and corners with 8 La, 4 Cu and 4 Ag (Ag–As–Ag 114°).", "No lower state came from starting with parallel spins."]}, "run_times": {"relaxation_and_ground_state": ["The learned potential PET-MAD, first guess at the structure, which DFT may not use (10 atoms): 11 s on 4 vCPUs (Intel Xeon).", "r²SCAN single point, 5 runs (10 atoms): from 14 s (192 k-points, light settings) to 37 s (486 k-points) on 4 vCPUs (Intel Xeon), summing to 2.1 min.", "r²SCAN relaxation (10 atoms, 196 k-points, 5 steps): 36 s on 4 vCPUs (Intel Xeon).", "r²SCAN single point with band energies (10 atoms, 256 k-points, bands at 126 k-points): 13 s on 16 vCPUs (Intel Xeon).", "Together these used 15 vCPU-minutes."]}}